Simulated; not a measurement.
{"formula": "CoNi2Ir8", "space_group": "C2/m", "property": "relaxed structure and formation energy", "method": {"name": "r²SCAN", "program": "dft", "known_error": "On magnetic metals in our tests, it missed measured formation enthalpies by 0.08 eV per atom and volumes by 2% on average. Its competing phases and elements may have used any of our builds. Put on one zero, their energies agreed within 0.13 meV per atom in nine of ten, but about one magnetic run in fifty ended in another state."}, "notes": ["A learned potential took the relaxation's first steps, and DFT finished it. No distortion of lower symmetry was looked for, except any that an order of spins or orbitals brings, so the crystal may be unstable against one.", "The values with spin–orbit coupling rest on a further run, with no atom moved and the spins started along c. All the others leave it out.", "The hull is built from a list of measured and predicted phases of these elements, in the same method. Most of those were relaxed by a learned potential and then loosely by DFT, which in a few left the potential's cell as it was.", "In our tests the cohesive energies of 22 transition metals missed by 0.4 eV per atom on average, and a compound carries its elements' errors in proportion.", "The states at the Fermi level are averaged over about 0.1 eV.", "A label such as Ir1 counts that element's sites, in the structure's order.", "The formation energy is relative to ferromagnetic fcc Co (lower in r²SCAN than its usual form), ferromagnetic fcc Ni and fcc Ir.", "Our list of phases has no other structure of this formula, so none was compared.", "r²SCAN puts the magnetic metals Cr, Fe and Co too low in energy beside many of their compounds, so one that has been made can seem unstable, most of all where that element is among its competing phases. In our tests, the formation energies of CoSb, Co₂P, Zr₂Co, HfCo₂, FeGe, FeSi and Cr₃Si lay about 0.1 to 0.2 eV per atom above measured ones, but those of Pt's alloys with Cr or Fe (CrPt₃, FePt, FePt₃ and Fe₃Pt) lay about as far below.", "r²SCAN can give a metal moments that are too large, or that the real one lacks, and can choose the wrong order."], "values": {"formation_energy_eV_per_atom": 0.018, "energy_above_hull_meV_per_atom": 27, "cohesive_energy_eV_per_atom": 6.44, "band_gap_eV": 0.0, "states_at_fermi_level_per_eV_per_atom": 0.94, "unenhanced_sommerfeld_coefficient_mJ_per_K2_per_mol_of_atoms": 2.22, "density_g_per_cm3": 19.36, "volume_Å3_per_atom": 13.37, "magnetic_order": "antiferromagnetic", "kind_of_order_is_decided_in_this_method": true, "net_moment_μB_per_formula_unit": 0.0, "formation_energy_with_spin_orbit_eV_per_atom": 0.01, "band_gap_with_spin_orbit_eV": 0.0, "states_at_fermi_level_with_spin_orbit_per_eV_per_atom": 0.97, "dimensions_of_bonding": 3, "is_polar": false, "nearest_neighbours_Å": {"Ni–Ir": 2.62, "Ir–Ir": 2.63, "Co–Ir": 2.65}, "neighbours": {"Co": "12 Ir at 2.65 to 2.68 Å [cuboctahedron]", "Ni": "10 Ir at 2.62 to 2.70 Å and 2 Ni at 2.67 Å [cuboctahedron]", "Ir1": "3 Ni (1 at 2.62 and 2 at 2.65 Å), 8 Ir at 2.63 to 2.71 Å and 1 Co at 2.67 Å [cuboctahedron]", "Ir2": "8 Ir (1 at 2.63, 3 at 2.65 and 4 at 2.68 Å), 1 Co at 2.66 Å and 3 Ni at 2.67 Å [cuboctahedron]", "Ir3": "3 Ni (2 at 2.63 and 1 at 2.64 Å), 7 Ir at 2.65 to 2.68 Å and 2 Co at 2.68 Å [cuboctahedron]", "Ir4": "2 Co at 2.65 Å, 9 Ir at 2.65 to 2.71 Å and 1 Ni at 2.70 Å [cuboctahedron]"}, "shortest_distances_of_other_pairs_Å": {"Co–Ni": 3.73, "Co–Co": 3.78}, "lowest_mixture_of_other_formulas": [{"formula": "Ir", "share_of_atoms": 0.576}, {"formula": "NiIr", "space_group": "I4_1/amd", "share_of_atoms": 0.303, "formation_energy_eV_per_atom": -0.021, "structure_is_from": "Alexandria"}, {"formula": "Co3Ni", "space_group": "P6_3/mmc", "share_of_atoms": 0.121, "formation_energy_eV_per_atom": -0.021, "structure_is_from": "the Materials Project"}], "energy_above_that_mixture_meV_per_atom": 27}, "structure": {"cell": {"a": 13.54, "b": 3.778, "c": 5.971, "beta": 105.71}, "sites": [["Co", "2a", 0, 0, 0], ["Ni", "4i", 0.2715, 0, 0.3628], ["Ir", "4i", 0.093, 0, 0.4564], ["Ir", "4i", 0.181, 0, 0.9068], ["Ir", "4i", 0.3614, 0, 0.8145], ["Ir", "4i", 0.4553, 0, 0.268]], "relaxed_in": "r²SCAN", "before_relaxation": {"source": "a calculated one from the Alexandria database", "space_group": "C2/m", "cell": {"a": 13.655, "b": 3.793, "c": 6.026, "beta": 105.67}, "sites": [["Co", "2a", 0, 0, 0], ["Ni", "4i", 0.2713, 0, 0.3635], ["Ir", "4i", 0.0927, 0, 0.4557], ["Ir", "4i", 0.1812, 0, 0.9059], ["Ir", "4i", 0.363, 0, 0.818], ["Ir", "4i", 0.4555, 0, 0.2685]]}}, "run_times": {"relaxation_and_ground_state": ["The learned potential PET-OMat, first guess at the structure, which DFT may not use (11 atoms): 8 s on 4 vCPUs (AMD EPYC).", "r²SCAN single point, 2 runs (11 atoms): 13 s (336 k-points, light settings) and 24 s (72 k-points, spin-polarised) on 4 vCPUs (AMD EPYC).", "r²SCAN single point, 11 runs (spin-polarised): from 12 s (11 atoms, 384 k-points, light settings) to 81 s (22 atoms, 180 k-points, light settings) on 16 vCPUs, summing to 6.8 min.", "r²SCAN relaxation, 3 runs (spin-polarised): from 22 s (11 atoms, 280 k-points, 5 steps) to 57 s (11 atoms, 648 k-points, 4 steps) on 16 vCPUs (AMD EPYC), summing to 1.7 min.", "r²SCAN single point with band energies (22 atoms, 294 k-points, bands at 226 k-points, spin-polarised): 1.8 min on 16 vCPUs (AMD EPYC).", "r²SCAN single point with density of states (22 atoms, 70 k-points, 560-point k-mesh for the density of states, spin-polarised): 46 s on 16 vCPUs (AMD EPYC).", "r²SCAN+SOC single point with density of states (22 atoms, 70 k-points, 560-point k-mesh for the density of states): 4.5 min on 16 vCPUs (AMD EPYC).", "Together these used 4.2 vCPU-hours."]}}